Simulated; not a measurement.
{"formula": "CaLa3Ru", "space_group": "P1", "property": "Mössbauer parameters", "of": {"nucleus": "99Ru"}, "method": {"name": "r²SCAN", "program": "dft", "known_error": "In our tests its isomer shifts missed 11 measured ones by 0.06 mm/s on average, of a range of 1.9."}, "notes": ["The parameters are for atoms at rest. Velocities are for the γ ray of 89.4 keV. The coupling is eQVzz, for the excited level's tabulated quadrupole moment Q of +231 mb (Stone, IAEA, INDC(NDS)-0833, 2021). A site's number counts its element's sites in the structure's order.", "The isomer shift is against Ru metal, from the density at the nucleus by a straight line that is fitted to the measured shifts of 11 sites. Four of those are complex ions, which we calculated in salts of our own choice. We haven't compared this nucleus's calculated couplings with measured ones."], "structure": {"cell": {"a": 6.88, "b": 7.601, "c": 7.92, "alpha": 74.6, "beta": 88.51, "gamma": 63.91}, "sites": [["Ca", "1a", 0, 0, 0], ["Ca", "1a", 0.0713, 0.5075, 0.8775], ["La", "1a", 0.0728, 0.5057, 0.3789], ["La", "1a", 0.4917, 0.0106, 0.737], ["La", "1a", 0.4963, 0.9989, 0.2442], ["La", "1a", 0.5615, 0.5135, 0.1155], ["La", "1a", 0.5708, 0.5022, 0.6383], ["La", "1a", 0.9881, 0.0062, 0.4961], ["Ru", "1a", 0.3023, 0.7362, 0.3255], ["Ru", "1a", 0.529, 0.2601, 0.444]], "relaxed_in": "r²SCAN", "starting_structure": "a calculated one from the Alexandria database"}, "values": {"sites": {"Ru1": {"isomer_shift_mm_per_s": 0.22, "quadrupole_coupling_mm_per_s": -0.61, "Vzz_1e21_V_per_m2": -7.89, "asymmetry": 0.42, "Vzz_axis": "at 77° to its shortest bond (to La)"}, "Ru2": {"isomer_shift_mm_per_s": 0.27, "quadrupole_coupling_mm_per_s": -0.53, "Vzz_1e21_V_per_m2": -6.83, "asymmetry": 0.62, "Vzz_axis": "at 64° to its shortest bond (to La)"}}, "mean_isomer_shift_mm_per_s": 0.24}, "ground_state": {"method": "r²SCAN", "program": "dft", "energy_above_hull_meV_per_atom": 40, "magnetic_order": "none"}, "notes_on_the_results": {"notes": ["By Löwdin's projections, Ru1's d orbitals hold 7.53 electrons, and dxy + dx²−y² − (dxz + dyz)/2 − dz² is −0.03, with z along the axis of Vzz; Ru2's d orbitals hold 7.49 electrons, and dxy + dx²−y² − (dxz + dyz)/2 − dz² is +0.01, with z along the axis of Vzz. These counts move charge from anions to cations, so they compare only between sites with like neighbours, and to about 0.03 electron. A positive imbalance makes Vzz more positive, but uneven p orbitals, which aren't counted, often outweigh it."]}, "run_times": {"this_property": ["r²SCAN single point with electric field gradients, 2 runs (10 atoms): 67 s (576 k-points) and 3.9 min (1,188 k-points) on 16 vCPUs (Intel Xeon).", "r²SCAN single point (10 atoms, 280 k-points): 60 s on 16 vCPUs (Intel Xeon).", "Together these used 97 vCPU-minutes."]}}